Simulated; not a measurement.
{"formula": "Mg2Rh5SiB2", "space_group": "P4/mbm", "property": "relaxed structure and formation energy", "method": {"name": "r²SCAN", "program": "dft", "known_error": "On alloys and other crystals with few anions or none in our tests, it missed measured formation enthalpies by 0.05 eV per atom and volumes by 1.5% on average. Its competing phases and elements may have used any of our builds. Put on one zero, their energies agreed within 0.13 meV per atom in nine of ten, but about one magnetic run in fifty ended in another state."}, "notes": ["A learned potential took the relaxation's first steps, and DFT finished it. No distortion of lower symmetry was looked for, except any that an order of spins or orbitals brings, so the crystal may be unstable against one.", "The hull is built from a list of measured and predicted phases of these elements, in the same method. Most of those were relaxed by a learned potential and then loosely by DFT, which in a few left the potential's cell as it was.", "In our tests the cohesive energies of 22 transition metals missed by 0.4 eV per atom on average, and a compound carries its elements' errors in proportion.", "The states at the Fermi level are averaged over about 0.1 eV.", "A label such as Rh1 counts that element's sites, in the structure's order.", "Our list of phases has no other structure of this formula, so none was compared."], "structure": {"cell": {"a": 9.26, "c": 2.883}, "sites": [["Mg", "4g", 0.1746, 0.6746, 0], ["Rh", "2c", 0, 0.5, 0.5], ["Rh", "8j", 0.072, 0.2093, 0.5], ["Si", "2a", 0, 0, 0], ["B", "4g", 0.3742, 0.8742, 0]], "relaxed_in": "r²SCAN", "before_relaxation": {"source": "a calculated one from the Open Quantum Materials Database", "space_group": "P4/mbm", "cell": {"a": 9.337, "c": 2.9}, "sites": [["Mg", "4g", 0.1748, 0.6748, 0], ["Rh", "2c", 0, 0.5, 0.5], ["Rh", "8j", 0.0717, 0.2094, 0.5], ["Si", "2a", 0, 0, 0], ["B", "4g", 0.3744, 0.8744, 0]]}}, "values": {"formation_energy_eV_per_atom": -0.753, "energy_above_hull_meV_per_atom": 0, "cohesive_energy_eV_per_atom": 5.52, "band_gap_eV": 0.0, "states_at_fermi_level_per_eV_per_atom": 0.18, "unenhanced_sommerfeld_coefficient_mJ_per_K2_per_mol_of_atoms": 0.43, "density_g_per_cm3": 8.23, "volume_Å3_per_atom": 12.36, "magnetic_order": "none", "dimensions_of_bonding": 3, "is_polar": false, "nearest_neighbours_Å": {"Rh–B": 2.16, "Rh–Si": 2.51, "Mg–B": 2.61}, "neighbours": {"Mg": "3 B (1 at 2.61 and 2 at 2.82 Å), 10 Rh (2 at 2.70, 4 at 2.77 and 4 at 2.91 Å) and 2 Mg at 2.88 Å", "Rh1": "4 B at 2.19 Å, 4 Mg at 2.70 Å and 6 Rh (4 at 2.77 and 2 at 2.88 Å)", "Rh2": "2 B at 2.16 Å (84° apart), 2 Si at 2.51 Å, 4 Mg (2 at 2.77 and 2 at 2.91 Å) and 6 Rh at 2.77 to 2.90 Å", "Si": "8 Rh at 2.51 Å and 2 Si at 2.88 Å", "B": "6 Rh (4 at 2.16 and 2 at 2.19 Å) and 3 Mg (1 at 2.61 and 2 at 2.82 Å)"}, "shortest_distances_of_other_pairs_Å": {"Mg–Si": 3.42}, "lowest_mixture_of_other_formulas": [{"formula": "Mg5Rh8B4", "space_group": "Cmmm", "share_of_atoms": 0.637, "formation_energy_eV_per_atom": -0.604, "structure_is_by_analogy": true}, {"formula": "MgRh6Si4", "space_group": "P-6m2", "share_of_atoms": 0.138, "formation_energy_eV_per_atom": -0.847, "structure_is_from": "Alexandria"}, {"formula": "Rh3Si2", "space_group": "P-3m1", "share_of_atoms": 0.125, "formation_energy_eV_per_atom": -0.858, "structure_is_from": "the Materials Project"}, {"formula": "RhB", "space_group": "P6_3/mmc", "share_of_atoms": 0.1, "formation_energy_eV_per_atom": -0.435, "structure_is_from": "the Materials Project"}], "energy_above_that_mixture_meV_per_atom": -101}, "notes_on_the_results": {"notes": ["The formation energy is relative to hcp Mg, fcc Rh, diamond Si and α-rhombohedral B.", "The relaxed crystal is itself among the listed phases, one from OQMD.", "No lower state came from starting with parallel spins.", "Its electrons could fill whole bands, but these overlap the next by at least 1.71 eV."]}, "run_times": {"relaxation_and_ground_state": ["The learned potential PET-MAD, first guess at the structure, which DFT may not use (20 atoms): 17 s on 4 vCPUs (AMD EPYC).", "r²SCAN single point, 4 runs (20 atoms): from 15 s (126 k-points, spin-polarised, light settings) to 36 s (352 k-points) on 4 vCPUs, summing to 1.7 min.", "r²SCAN single point (20 atoms, 126 k-points, spin-polarised, light settings): 10 s on 16 vCPUs (AMD EPYC).", "r²SCAN relaxation (20 atoms, 144 k-points, 4 steps): 34 s on 4 vCPUs (Intel Xeon Platinum 8488C).", "r²SCAN single point with band energies (20 atoms, 162 k-points, bands at 120 k-points): 37 s on 4 vCPUs (AMD EPYC 9R45).", "Together these used 15 vCPU-minutes."]}}